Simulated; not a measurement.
{"formula": "La6IrBr11", "space_group": "C2/m", "property": "Mössbauer parameters", "of": {"nucleus": "193Ir"}, "method": {"name": "r²SCAN+rVV10", "program": "dft", "known_error": "These runs use's own PAW data, which differ from the ground state's."}, "notes": ["Spin–orbit coupling is left out, which can move the gradients at and beside Ir. In our tests it moved some heavy elements' by next to nothing, and Bi's in Bi₂Se₃ by over half."], "caution": "The crystal's structure or ground state is in some doubt; see the notes after the results.", "structure": {"cell": {"a": 11.027, "b": 13.462, "c": 7.663, "beta": 95.46}, "sites": [["La", "4i", 0.1845, 0, 0.2334], ["La", "8j", 0.1356, 0.1526, 0.7763], ["Ir", "2a", 0, 0, 0], ["Br", "2c", 0, 0, 0.5], ["Br", "4i", 0.3115, 0, 0.6345], ["Br", "8j", 0.1223, 0.2215, 0.3601], ["Br", "8j", 0.1485, 0.3591, 0.9388]], "relaxed_in": "r²SCAN+rVV10", "starting_structure": "a guess, made by putting other elements into another crystal's structure, and relaxing or resizing it with learned potentials"}, "values": {"sites": {"Ir": {"isomer_shift_mm_per_s": 3.15, "quadrupole_splitting_mm_per_s": 14.8, "Vzz_1e21_V_per_m2": 95.8, "asymmetry": 0.09, "Vzz_axis": "towards a neighbouring La"}}}, "ground_state": {"method": "r²SCAN+rVV10", "program": "dft", "energy_above_hull_meV_per_atom": 0, "magnetic_order": "none"}, "notes_on_the_results": {"notes": ["The parameters are for atoms at rest. Velocities are for the γ ray of 73 keV. The splitting has the sign of eQVzz, for the ground level's tabulated quadrupole moment Q of +751 mb (Stone, IAEA, INDC(NDS)-0833, 2021).", "By Löwdin's projections in the DFT code, Ir's d orbitals hold 7.88 electrons, and dxy + dx²−y² − (dxz + dyz)/2 − dz² is +0.12, with z along the axis of Vzz. These counts move charge from anions to cations, so they compare only between sites with like neighbours, and to about 0.03 electron. A positive imbalance makes Vzz more positive, but uneven p orbitals, which aren't counted, often outweigh it.", "The isomer shift is against Ir metal, from the density at the nucleus by a straight line that is fitted to the measured shifts of 7 sites. So few sites make the known error itself unsure, and five of them are complex ions, which we calculated in salts of our own choice.", "The remaining notes are on the crystal's structure and ground state.", "In our tests on compounds of Rh, Ir, Pd, Pt or Au with oxygen or a halogen, so narrow a gap in r²SCAN+rVV10 was typically 45 to 65% narrower than HSE06's, which may itself be too wide."]}, "run_times": {"this_property": ["r²SCAN+rVV10 single point with electric field gradients (18 atoms, 75 k-points): 1.7 min on 4 vCPUs (Intel Xeon).", "r²SCAN+rVV10 single point (18 atoms, 75 k-points): 31 s on 16 vCPUs (Intel Xeon).", "Together these used 15 vCPU-minutes."]}}